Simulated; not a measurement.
{"material": "amorphous SiO₂/largely crystalline HfO₂ with an oxide layer of 75% Ce and 25% Sr", "family": "dipole layers between amorphous silica and largely crystalline hafnia", "design": {"dopant": "Sr", "codopant": "Ce", "share": 75}, "added_cations_1e14_per_cm2": {"Ce": 5.44, "Sr": 1.81}, "method": "Learned potentials made this structure. NEP89 quenched the two films, and PET-MAD relaxed them, and then, with every mass set to 25 u, melted the middle of the stack at 5000 K, held it at 3200 K for 4.5 ps, cooled it to 1400 K in 9 ps and then to 100 K, and relaxed it. r²SCAN at 500 eV (PAW, Γ point, dipole correction) then relaxed it for up to 12 steps, towards 0.12 eV/Å. Atoms tagged 0 stayed where the potentials put them, and those tagged 2 moved as one body. The undoped stacks' and crystalline oxides' values were calculated beforehand in the DFT code, with the same PAW files. A threshold shift is the vacuum step of a blank, which is the same stack with a layer of HfO₂, less this stack's.", "check_against_measurements": "This method missed its check: for six elements, differences between mean shifts were 0.32 V off, where 0.25 was allowed and predicting no change gives 0.44. That supports a large change's direction, and not its size. The other quantities are unchecked. No measured shift was compared for Ce. Measured with Sr alone, in other stacks: the most negative of five caps of unknown dose (Kirsch et al., Applied Physics Letters, 2008), whose shifts were 0.25 to 0.6 V in size (Sivasubramani et al., VLSI Symposium 2007).", "limits": "There is no silicon channel, gate metal or fixed charge, and the layer was put at the interface by hand. The potentials have no explicit long-range electrostatics. PET-MAD's energies favour large dipoles more than r²SCAN's do, so it probably exaggerates differences between layers. The slab's free faces can set its gap. The melt's height is fixed by an assumed volume for each oxide, which the added thickness mostly repeats.", "note": "This is one small glass. Its step scatters from glass to glass by 0.6 to 1.2 V, depending on the layer, so only the mean of many is a prediction. A state's shares are as the DFT code divides it among the atoms, and another division would give other shares.", "zero_of_the_shifts": "The blank only adds HfO₂ to HfO₂, which should shift nothing, yet its vacuum step lies 0.26 ± 0.05 V from that of the stack with no layer, for an unknown cause. So the zero of these shifts is unsure by about that much, and those from the blank were mostly more negative than the measured ones.", "threshold_shift_of_all_cells_V": {"mean": -0.599, "standard_error": 0.063, "cells": 122, "mean_from_the_stack_with_no_layer": -0.347}, "left_out_of_the_mean_because": "the gap was under 0.2 eV", "r2SCAN": {"vacuum_step_hafnia_less_silica_eV": 0.018, "slab_gap_eV": 0.06, "highest_filled_state_shares": {"O": 0.95, "Si": 0.0, "Hf": 0.04, "Sr": 0.0, "Ce": 0.0}, "lowest_empty_state_shares": {"O": 0.03, "Si": 0.0, "Hf": 0.0, "Sr": 0.0, "Ce": 0.97}, "threshold_shift_V": -2.403, "largest_force_left_eV_per_angstrom": 2.227, "dopants": {"Ce": {"effective_coordination_number": 4.51, "oxygen_bond_angstrom": 2.215, "share_of_its_oxygens_on_Si": 0.48, "share_of_its_oxygens_on_Hf": 0.57}, "Sr": {"effective_coordination_number": 6.04, "oxygen_bond_angstrom": 2.599, "share_of_its_oxygens_on_Si": 0.46, "share_of_its_oxygens_on_Hf": 0.69}}, "Si_O_Si_bridges": 40, "oxygens_on_one_Si": 18, "O_O_bonds": 0}, "structure_from_the_learned_potentials": {"cell_angstrom": [10.5, 10.5, 30.0], "elements": "O Si Si Si O O O Si O O O Si Si O Si O Si Si Si O Si O O Si O O O Si Si O O O O O Si O O Si O O Si O O O O Si O O Si O O O O Si O Si O O O Si Si O O Si O O O O O O O O Hf O O Hf O O O O Hf O O Hf Hf O Hf O O O Hf O Hf O O O O O Hf O Hf O O O Hf O O Hf O O Hf Hf O O Hf O O O O Hf Hf O O O O Hf O Hf O O Hf O O O Hf O O O Hf O Hf O O Hf O O O Sr Ce O O Ce Ce O O O O O Ce Sr O Ce O O Ce O", "tags": "1110001111100100011011100101100111000101100000110010101100000111001000012121221112122112221111122121211122121111212222112211112222121122222211211111111111111111111111", "positions_angstrom": [[5.266, 2.666, 12.519], [4.75, 2.285, 11.074], [6.623, 7.095, 9.496], [1.159, 3.825, 6.28], [6.919, 7.622, 6.295], [6.469, 1.469, 6.517], [10.316, 4.346, 10.316], [9.34, 3.479, 11.377], [9.634, 8.763, 12.257], [7.828, 0.147, 11.452], [4.138, 9.165, 11.689], [8.874, 3.632, 6.605], [10.361, 4.846, 8.78], [3.245, 4.206, 13.784], [3.841, 4.795, 6.084], [1.033, 4.197, 7.866], [7.846, 0.888, 7.194], [7.535, 1.228, 10.264], [3.468, 10.032, 10.518], [4.77, 3.497, 5.684], [9.743, 2.293, 18.204], [0.219, 0.791, 10.949], [0.444, 6.221, 12.69], [8.081, 8.376, 7.179], [1.217, 0.791, 8.516], [0.029, 2.892, 12.296], [1.856, 8.238, 7.697], [4.313, 7.694, 15.006], [0.743, 10.332, 9.757], [8.982, 2.022, 6.898], [10.392, 9.069, 9.149], [8.361, 4.355, 12.279], [2.967, 6.897, 11.835], [9.52, 1.21, 19.441], [2.26, 1.358, 7.414], [3.602, 4.779, 7.683], [3.718, 9.927, 8.907], [8.805, 10.106, 12.658], [2.317, 4.683, 5.491], [8.505, 2.485, 10.447], [2.839, 2.658, 14.292], [7.567, 8.204, 8.739], [1.594, 2.268, 6.265], [10.159, 4.002, 5.654], [4.715, 6.122, 5.762], [6.066, 3.047, 6.568], [6.742, 0.756, 15.893], [5.988, 1.629, 10.27], [0.318, 7.854, 8.173], [0.245, 6.421, 8.946], [1.919, 9.509, 10.54], [8.157, 9.908, 6.638], [1.703, 2.775, 15.42], [4.162, 3.597, 8.625], [5.655, 7.692, 10.654], [4.585, 7.393, 11.908], [7.372, 3.883, 6.043], [3.384, 2.216, 8.226], [7.768, 0.681, 8.78], [3.17, 9.232, 7.531], [5.41, 7.195, 6.772], [4.1, 3.616, 10.255], [7.697, 6.179, 10.272], [0.675, 1.298, 12.526], [5.585, 6.609, 8.287], [2.811, 0.039, 6.637], [3.642, 1.083, 10.965], [9.612, 7.793, 7.052], [8.996, 4.578, 7.928], [4.389, 8.449, 6.84], [5.712, 3.369, 8.139], [4.941, 7.821, 13.487], [4.146, 0.056, 24.08], [1.591, 8.512, 20.761], [5.618, 0.057, 22.695], [5.092, 1.087, 19.501], [2.853, 8.814, 24.452], [8.138, 7.056, 22.501], [6.82, 10.473, 18.871], [4.055, 9.881, 19.882], [2.36, 3.634, 20.322], [8.141, 3.556, 22.502], [9.65, 9.23, 20.232], [4.146, 3.557, 24.083], [6.73, 5.31, 22.987], [0.075, 8.989, 15.526], [1.33, 7.794, 16.729], [5.613, 7.058, 22.693], [0.047, 1.806, 24.503], [0.046, 8.808, 24.506], [6.138, 9.639, 17.148], [0.101, 7.14, 18.169], [7.08, 3.704, 19.601], [6.822, 1.788, 20.732], [1.27, 5.772, 16.262], [2.892, 0.058, 22.495], [5.294, 8.806, 24.508], [6.044, 7.773, 18.058], [9.398, 3.556, 24.083], [7.612, 6.304, 14.007], [1.479, 5.311, 22.981], [2.808, 4.766, 18.668], [6.498, 3.614, 15.329], [6.29, 5.199, 18.368], [1.483, 1.809, 22.98], [0.362, 7.06, 22.69], [6.645, 5.197, 20.897], [6.733, 1.807, 22.988], [1.45, 1.904, 20.827], [8.055, 9.044, 16.709], [4.462, 5.747, 17.738], [9.002, 10.341, 15.649], [5.618, 3.558, 22.696], [4.417, 6.67, 19.793], [1.482, 8.809, 22.979], [0.367, 0.058, 22.69], [0.044, 5.308, 24.506], [5.291, 5.308, 24.509], [5.192, 5.771, 12.152], [1.911, 4.061, 16.928], [9.396, 7.058, 24.083], [8.144, 0.051, 22.503], [1.256, 5.293, 20.862], [8.353, 6.621, 19.422], [4.652, 0.646, 17.554], [8.07, 10.444, 20.383], [2.89, 3.559, 22.499], [9.4, 0.055, 24.082], [8.104, 5.31, 24.457], [8.107, 1.809, 24.458], [3.178, 8.215, 19.51], [2.85, 5.313, 24.452], [6.869, 8.799, 20.871], [3.173, 7.397, 17.622], [6.731, 8.807, 22.986], [2.886, 7.067, 22.497], [0.365, 3.56, 22.691], [2.854, 1.81, 24.452], [4.143, 7.059, 24.081], [5.294, 1.807, 24.509], [6.439, 7.018, 19.97], [4.039, 2.635, 20.082], [8.104, 8.807, 24.459], [5.392, 2.253, 16.428], [4.924, 9.037, 15.646], [9.515, 1.412, 16.848], [6.068, 2.602, 18.312], [8.132, 6.586, 16.989], [0.984, 0.013, 19.864], [2.112, 2.143, 12.909], [8.772, 3.558, 18.567], [1.373, 8.364, 13.026], [1.964, 4.861, 12.154], [2.67, 7.845, 14.9], [0.79, 2.908, 18.27], [7.87, 9.788, 13.93], [4.848, 6.318, 15.697], [3.985, 3.923, 16.688], [10.218, 6.976, 20.237], [5.468, 0.014, 13.652], [9.759, 0.77, 13.367], [5.805, 4.655, 13.769], [1.712, 9.371, 18.236], [4.105, 1.798, 14.82], [8.52, 6.548, 12.282], [1.492, 10.356, 13.035]]}, "structure_after_r2SCAN": {"cell_angstrom": [10.5, 10.5, 30.0], "elements": "O Si Si Si O O O Si O O O Si Si O Si O Si Si Si O Si O O Si O O O Si Si O O O O O Si O O Si O O Si O O O O Si O O Si O O O O Si O Si O O O Si Si O O Si O O O O O O O O Hf O O Hf O O O O Hf O O Hf Hf O Hf O O O Hf O Hf O O O O O Hf O Hf O O O Hf O O Hf O O Hf Hf O O Hf O O O O Hf Hf O O O O Hf O Hf O O Hf O O O Hf O O O Hf O Hf O O Hf O O O Sr Ce O O Ce Ce O O O O O Ce Sr O Ce O O Ce O", "tags": "1110001111100100011011100101100111000101100000110010101100000111001000012121221112122112221111122121211122121111212222112211112222121122222211211111111111111111111111", "positions_angstrom": [[5.247, 2.737, 12.477], [4.696, 2.348, 11.049], [6.616, 7.088, 9.491], [1.159, 3.825, 6.28], [6.919, 7.622, 6.295], [6.469, 1.469, 6.517], [10.357, 4.298, 10.318], [9.231, 3.528, 11.328], [9.475, 8.772, 12.0], [7.678, 0.261, 11.366], [4.159, 9.154, 11.603], [8.874, 3.632, 6.605], [10.361, 4.846, 8.78], [3.078, 4.18, 13.792], [3.841, 4.795, 6.084], [1.033, 4.197, 7.866], [7.846, 0.888, 7.194], [7.438, 1.344, 10.187], [3.444, 10.073, 10.504], [4.77, 3.497, 5.684], [9.425, 2.262, 17.971], [0.042, 0.794, 10.905], [0.346, 6.292, 12.664], [8.081, 8.376, 7.179], [1.217, 0.791, 8.516], [-0.361, 2.773, 12.4], [1.856, 8.238, 7.697], [4.122, 7.61, 14.827], [0.693, 10.363, 9.749], [8.982, 2.022, 6.898], [10.392, 9.069, 9.149], [8.288, 4.491, 12.189], [2.688, 7.175, 11.739], [9.164, 1.171, 19.184], [2.26, 1.358, 7.414], [3.602, 4.779, 7.683], [3.718, 9.927, 8.907], [8.623, 10.064, 12.495], [2.317, 4.683, 5.491], [8.345, 2.65, 10.32], [2.636, 2.58, 14.094], [7.567, 8.204, 8.739], [1.594, 2.268, 6.265], [10.159, 4.002, 5.654], [4.715, 6.122, 5.762], [6.066, 3.047, 6.568], [6.697, 0.65, 15.639], [5.891, 1.72, 10.166], [0.318, 7.854, 8.173], [0.245, 6.421, 8.946], [1.881, 9.626, 10.582], [8.157, 9.908, 6.638], [1.491, 2.57, 15.223], [4.162, 3.597, 8.625], [5.647, 7.584, 10.69], [4.393, 7.343, 11.769], [7.372, 3.883, 6.043], [3.384, 2.216, 8.226], [7.768, 0.681, 8.78], [3.17, 9.232, 7.531], [5.41, 7.195, 6.772], [4.019, 3.655, 10.237], [7.729, 6.211, 10.256], [0.469, 1.348, 12.484], [5.585, 6.609, 8.287], [2.811, 0.039, 6.637], [3.636, 1.096, 11.023], [9.612, 7.793, 7.052], [8.996, 4.578, 7.928], [4.389, 8.449, 6.84], [5.712, 3.369, 8.139], [4.845, 7.551, 13.339], [3.718, 0.013, 23.809], [1.222, 8.469, 20.483], [5.19, 0.014, 22.424], [4.764, 1.027, 19.218], [2.425, 8.77, 24.181], [7.71, 7.012, 22.23], [6.521, 10.445, 18.609], [3.692, 9.817, 19.545], [1.939, 3.549, 20.087], [7.713, 3.513, 22.231], [9.295, 9.192, 19.942], [3.718, 3.513, 23.812], [6.302, 5.266, 22.715], [-0.14, 8.79, 15.145], [0.998, 7.656, 16.48], [5.185, 7.014, 22.422], [-0.381, 1.763, 24.232], [-0.382, 8.764, 24.234], [5.901, 9.524, 16.947], [-0.301, 7.028, 17.834], [6.793, 3.647, 19.4], [6.436, 1.744, 20.479], [1.06, 5.612, 16.004], [2.464, 0.014, 22.223], [4.866, 8.762, 24.237], [5.776, 7.718, 17.833], [8.97, 3.513, 23.812], [7.336, 6.276, 13.945], [1.051, 5.268, 22.71], [2.488, 4.677, 18.436], [6.28, 3.572, 15.097], [5.969, 5.126, 18.151], [1.055, 1.765, 22.708], [-0.066, 7.017, 22.419], [6.227, 5.127, 20.644], [6.305, 1.763, 22.717], [1.0, 1.847, 20.568], [7.836, 8.942, 16.476], [4.138, 5.652, 17.548], [8.49, 10.414, 15.403], [5.19, 3.514, 22.425], [4.085, 6.635, 19.52], [1.054, 8.766, 22.707], [-0.061, 0.015, 22.418], [-0.384, 5.265, 24.234], [4.863, 5.265, 24.238], [4.55, 5.587, 11.822], [1.649, 3.908, 16.704], [8.968, 7.014, 23.811], [7.716, 0.007, 22.231], [0.832, 5.249, 20.564], [8.006, 6.481, 19.203], [4.434, 0.587, 17.222], [7.719, 10.397, 20.151], [2.462, 3.516, 22.228], [8.973, 0.011, 23.811], [7.676, 5.266, 24.185], [7.679, 1.766, 24.186], [2.81, 8.157, 19.238], [2.422, 5.27, 24.181], [6.497, 8.769, 20.598], [2.857, 7.313, 17.363], [6.303, 8.764, 22.715], [2.458, 7.023, 22.225], [-0.063, 3.516, 22.419], [2.426, 1.767, 24.18], [3.715, 7.016, 23.81], [4.866, 1.763, 24.237], [6.103, 6.96, 19.752], [3.544, 2.459, 19.753], [7.676, 8.763, 24.188], [5.188, 2.205, 16.181], [4.706, 8.987, 15.393], [9.257, 1.395, 16.596], [5.75, 2.572, 18.11], [7.818, 6.425, 16.765], [0.611, -0.052, 19.587], [1.922, 2.338, 12.608], [8.452, 3.532, 18.28], [1.078, 8.532, 13.088], [2.038, 5.128, 12.146], [2.493, 7.764, 14.647], [0.482, 2.835, 18.062], [7.612, 9.528, 13.649], [4.61, 6.227, 15.535], [3.74, 3.776, 16.493], [9.866, 6.924, 19.974], [5.278, -0.04, 13.456], [9.553, 0.627, 13.358], [5.568, 4.749, 13.665], [1.329, 9.248, 17.954], [3.919, 1.716, 14.573], [8.445, 6.592, 12.303], [1.394, 10.559, 13.073]]}, "run_times": ["melt and quench of 2 cells with the learned potential PET-MAD, 64 runs (166 atoms): 2,033 to 5,588 s each on 4 vCPUs (AMD EPYC, Intel Xeon).", "r²SCAN relaxation, 128 runs (166 atoms): 487 to 14,001 s each on 16 vCPUs (AMD EPYC, Intel Xeon).", "HSE06 single point, 4 runs (166 atoms): 531 to 1,068 s each on 16 vCPUs (AMD EPYC, Intel Xeon)."]}